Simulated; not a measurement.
{"formula": "NaLi2RhCl6", "space_group": "R3", "property": "effective masses", "method": {"name": "r²SCAN without spin–orbit coupling or phonons, as the bare bands' conductivity masses, averaged over each edge's carriers at 300 K", "program": "The DFT code and BoltzTraP2 26.3.1"}, "notes": ["A carrier's mass is the harmonic mean over directions.", "The distance to the next band is the least at one k-point, among the states within 0.1 eV of the edge.", "Coordinates of k are in the reciprocal axes of the conventional cell.", "The remaining notes are on the crystal's structure and ground state.", "In our tests on compounds of Rh, Ir, Pd, Pt or Au with oxygen or a halogen, the gap in r²SCAN was typically 30 to 50% narrower than HSE06's, which may itself be too wide."], "caution": "Some of these results are doubtful; see the notes after them.", "values": {"electron_mass_mₑ": 6.3, "electron_masses_by_direction_mₑ": {"in the ab plane": 7.3, "along c": 5.0}, "electron_density_of_states_mass_mₑ": 13, "effective_density_of_conduction_states_at_300_K_per_cm3": 1.2e+21, "conduction_bottom_at": "near k = (0.16, 0.29, 0.99)", "distance_to_the_next_conduction_band_eV": 0.02, "hole_mass_mₑ": 3.6, "hole_masses_by_direction_mₑ": {"in the ab plane": 3.9, "along c": 3.1}, "hole_density_of_states_mass_mₑ": 12, "effective_density_of_valence_states_at_300_K_per_cm3": 1.1e+21, "valence_top_at": "zone-boundary point k = (0, 0.5, 1)", "distance_to_the_next_valence_band_eV": 0.01}, "structure": {"cell": {"a": 6.346, "c": 17.579}, "sites": [["Na", "3a", 0, 0, 0], ["Li", "3a", 0, 0, 0.1893], ["Li", "3a", 0, 0, 0.7047], ["Rh", "3a", 0, 0, 0.5127], ["Cl", "9b", 0.0249, 0.3509, 0.1046], ["Cl", "9b", 0.0511, 0.6893, 0.2599]], "relaxed_in": "r²SCAN", "starting_structure": "a calculated one from the Alexandria database"}, "ground_state": {"method": "r²SCAN", "program": "dft", "energy_above_hull_meV_per_atom": 34, "magnetic_order": "none"}, "notes_on_the_results": {"notes": ["The valence band comes within 0.02 eV of its top at a point near k = (0.16, 0.29, 0.99) too."], "on_the_method": {"known_error": "We have no test on bands as narrow as its electrons' and holes', whose masses depend strongly on the functional, and whose real carriers often hop as small polarons."}}, "run_times": {"this_property": ["r²SCAN single point with band energies, 2 runs (10 atoms, 4×4×4 k-mesh): 8 s (bands at 1 k-point) and 17 s (bands at 56 k-points) on 4 vCPUs (Intel Xeon).", "r²SCAN single point with band energies, 4 runs (10 atoms, 4×4×4 k-mesh): from 5 s (bands at 255 k-points) to 22 s (bands at 320 k-points) on 16 vCPUs, summing to 55 s.", "BoltzTraP2, band interpolation and Boltzmann transport (10 atoms, 5 bands, 577 irreducible k-points): 10 s on 4 vCPUs (AMD EPYC).", "Together these used 17 vCPU-minutes."]}}